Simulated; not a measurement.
{"formula": "Ru2NbIn", "space_group": "Fm-3m", "property": "relaxed structure and formation energy", "method": {"name": "r²SCAN", "program": "dft", "known_error": "On alloys and other crystals with few anions or none in our tests, it missed measured formation enthalpies by 0.05 eV per atom and volumes by 1.5% on average. Its competing phases and elements may have used one too. Put on one zero, their energies agreed within 0.13 meV per atom in nine of ten, but about one magnetic run in fifty ended in another state."}, "notes": ["A learned potential took the relaxation's first steps, and DFT finished it. No distortion of lower symmetry was looked for, except any that an order of spins or orbitals brings, so the crystal may be unstable against one.", "The hull is built from a list of measured and predicted phases of these elements, in the same method. Most of those were relaxed by a learned potential and then loosely by DFT, which in a few left the potential's cell as it was.", "In our tests the cohesive energies of 22 transition metals missed by 0.4 eV per atom on average, and a compound carries its elements' errors in proportion.", "The states at the Fermi level are averaged over about 0.1 eV.", "The formation energy is relative to hcp Ru, bcc Nb and tetragonal In.", "Our list of phases has no other structure of this formula, so none was compared.", "The relaxed crystal is itself among the listed phases, one from the Materials Project."], "structure": {"cell": {"a": 6.34}, "sites": [["Ru", "8c", 0.25, 0.25, 0.25], ["Nb", "4a", 0, 0, 0], ["In", "4b", 0.5, 0.5, 0.5]], "relaxed_in": "r²SCAN", "before_relaxation": {"source": "a calculated one from the Open Quantum Materials Database", "space_group": "Fm-3m", "cell": {"a": 6.387}, "sites": [["Ru", "8c", 0.25, 0.25, 0.25], ["Nb", "4a", 0, 0, 0], ["In", "4b", 0.5, 0.5, 0.5]]}}, "values": {"formation_energy_eV_per_atom": -0.368, "energy_above_hull_meV_per_atom": 0, "cohesive_energy_eV_per_atom": 5.72, "band_gap_eV": 0.0, "states_at_fermi_level_per_eV_per_atom": 0.04, "unenhanced_sommerfeld_coefficient_mJ_per_K2_per_mol_of_atoms": 0.1, "density_g_per_cm3": 10.68, "volume_Å3_per_atom": 15.93, "magnetic_order": "none", "dimensions_of_bonding": 3, "is_polar": false, "nearest_neighbours_Å": {"Ru–In": 2.75, "Ru–Nb": 2.75}, "neighbours": {"Ru": "4 Nb at 2.75 Å, 4 In at 2.75 Å and 6 Ru at 3.17 Å", "Nb": "8 Ru at 2.75 Å and 6 In at 3.17 Å", "In": "8 Ru at 2.75 Å and 6 Nb at 3.17 Å"}, "lowest_mixture_of_other_formulas": [{"formula": "Nb3Ru5", "space_group": "Pbam", "share_of_atoms": 0.667, "formation_energy_eV_per_atom": -0.292, "structure_is_from": "our own calculations"}, {"formula": "RuIn3", "space_group": "P4_2/mnm", "share_of_atoms": 0.333, "formation_energy_eV_per_atom": -0.243, "structure_is_from": "the Materials Project"}], "energy_above_that_mixture_meV_per_atom": -92}, "notes_on_the_results": {"notes": ["No lower state came from starting with parallel spins.", "It has no gap, as the valence and conduction bands overlap, by at least 0.26 eV."]}, "run_times": {"relaxation_and_ground_state": ["The learned potential PET-MAD, first guess at the structure, which DFT may not use (4 atoms): 14 s on 4 vCPUs (Intel Xeon).", "r²SCAN single point, 4 runs (4 atoms): from 6 s (8×8×8 k-mesh, spin-polarised, light settings) to 12 s (5×5×5 k-mesh, spin-polarised) on 4 vCPUs (AMD EPYC), summing to 31 s.", "r²SCAN relaxation, 2 runs (4 atoms, 4 steps): 8 s (9×9×9 k-mesh) and 14 s (15×15×15 k-mesh) on 4 vCPUs (AMD EPYC).", "r²SCAN single point with band energies, 3 runs (4 atoms, 9×9×9 k-mesh): from 7 s (bands at 11 k-points) to 12 s (bands at 376 k-points) on 4 vCPUs (AMD EPYC), summing to 28 s.", "Together these used 6.3 vCPU-minutes."]}}